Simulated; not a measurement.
{"material": "amorphous Al₅₅Zr₂₈Hf₁₇ oxynitride with 37% N", "family": "amorphous high-κ oxides", "design": {"base": "Al", "second": "Zr", "second_percent": 28, "third": "Hf", "third_percent": 17, "fourth": null, "fourth_percent": 0, "nitrogen": 37}, "nominal_atomic_percent": {"Al": 22.4, "Hf": 6.92, "N": 21.93, "O": 37.35, "Zr": 11.4}, "method": "One cell of this glass, which learned potentials quenched from the melt and DFT then relaxed. One cell's values scatter about the glass's. Springs kept the hot anions from pairing. So fast a quench leaves more disorder than a real glass has, and the composition may really crystallise or unmix. VASP then calculated the cells in r²SCAN+rVV10 at one k-point, without spin. A cell counts as relaxed if no force is over 0.15 eV/Å. A learned potential proposes how the ions follow a strain or a field, and directions in which it slides are pinned. That can leave one cell's modulus a fifth too high. The moduli are Voigt's averages, an upper bound. Neighbours are counted within 1.32 times the cation's usual distance to its three nearest anions, and their means are over the cations. The mean bond length averages each kind of bond's median. The formation energy is from the elements' crystals and molecules, whose runs had their own cutoff and k-meshes, with no correction. The electrons' responses are plain r²SCAN's. The spectrum is of independent electrons on a finer mesh, with the empty bands raised by HSE06's shift. Tauc's line is fitted where α is 30,000 to 200,000 per cm, and no gap is given where it ends well below the cells' lowest transitions. The index is at 633 nm, from ε∞ in a finite field, with that spectrum's dispersion.", "check_against_measurements": {"summary": "Against measurements on dense films and bulk glasses of oxides and oxynitrides, this method's mean error, and its root-mean-square error in a change, were: density 1% low and 5% (45 cases); Young's modulus 18% low and 21% (29 cases); index 1% high and 3% (34 cases); dielectric constant κ 3% low and 37% (76 cases); Tauc gap 13% low and 23% (31 cases, and 1 with no value). Over amorphous materials of all sorts, they were 1% high and 2% for 50 bond lengths, and 1% high and 13% for 53 coordination numbers. No formation energy or thermal conductivity was compared.", "properties": {"density": {"bar": "met", "least_change_taken_as_resolved": "12%"}, "Young's modulus": {"bar": "missed, with an error in a change of 21% (23% among films), against a bar of 11% and 64% for predicting no change", "least_change_taken_as_resolved": "26%"}, "refractive index": {"bar": "missed, with an error in a change of 4.1% among films, against a bar of 3.5% and 19% for predicting no change", "least_change_taken_as_resolved": "7%"}, "dielectric constant κ": {"bar": "missed, with an error in a change of 37% (45% among films), against a bar of 15% and 90% for predicting no change", "least_change_taken_as_resolved": "57%"}, "Tauc gap": {"bar": "missed, with an error in a change of 23%, against a bar of 9% and 39% for predicting no change", "least_change_taken_as_resolved": "26%"}, "mean bond length": {"bar": "missed, with an error in a change of 2.7% among films, against a bar of 2% and 22% for predicting no change", "least_change_taken_as_resolved": "4%"}, "mean coordination number": {"bar": "missed, with an error in a change of 13% (15% among films), against a bar of 10% and 69% for predicting no change", "least_change_taken_as_resolved": "17%"}}}, "atoms_in_the_cell": {"Al": 22, "Hf": 7, "N": 22, "O": 38, "Zr": 12}, "density_g_per_cm3": 5.412, "youngs_modulus_gpa": 180.698, "mean_coordination": 5.317, "mean_bond_length_angstrom": 2.031, "formation_energy_ev_per_atom": -2.671, "bulk_modulus_gpa": 156.302, "shear_modulus_gpa": 69.11, "failures": [], "structure_from_the_learned_potential": {"cubic_cell_side_angstrom": 10.582, "positions_angstrom": {"Al": [[0.96, 7.227, 2.078], [3.665, 2.09, 7.15], [8.696, 3.157, 5.822], [8.467, 8.827, 8.072], [6.051, 9.343, 0.772], [0.762, 0.917, 8.394], [7.224, 3.971, 10.355], [6.643, 1.786, 8.185], [8.072, 0.31, 6.167], [3.37, 9.067, 2.038], [3.709, 0.965, 3.09], [8.727, 0.204, 2.212], [3.712, 5.901, 1.404], [2.803, 6.793, 8.873], [1.387, 9.238, 3.799], [3.863, 4.705, 5.299], [6.746, 1.851, 1.503], [6.467, 7.079, 2.173], [5.122, 3.826, 2.435], [4.048, 7.414, 6.442], [3.866, 4.058, 10.131], [10.348, 3.286, 10.251]], "Hf": [[1.613, 3.848, 7.749], [5.655, 9.206, 4.182], [1.717, 3.654, 2.52], [1.369, 0.711, 1.394], [8.533, 0.619, 9.829], [6.767, 5.533, 4.899], [5.971, 2.044, 4.802]], "N": [[6.921, 7.492, 4.053], [2.947, 2.819, 9.148], [1.971, 1.693, 3.283], [5.353, 1.849, 2.761], [1.545, 0.266, 9.92], [7.143, 2.125, 9.971], [9.746, 7.457, 8.519], [0.94, 10.08, 5.364], [3.447, 0.351, 1.268], [7.651, 5.413, 6.691], [7.16, 2.392, 6.574], [4.205, 1.339, 5.45], [7.485, 10.575, 7.996], [4.939, 8.955, 6.055], [3.553, 4.026, 1.461], [3.366, 9.708, 3.823], [1.712, 1.685, 6.977], [10.486, 3.438, 3.773], [10.396, 4.035, 6.388], [1.297, 9.282, 1.912], [5.008, 5.945, 6.044], [5.219, 8.67, 2.201]], "O": [[5.162, 9.86, 9.974], [9.999, 1.91, 9.127], [8.746, 9.094, 6.217], [9.873, 0.293, 0.856], [6.771, 7.757, 0.472], [2.769, 7.268, 1.878], [3.352, 5.828, 10.218], [10.412, 7.367, 0.713], [8.969, 3.872, 0.529], [7.674, 3.67, 4.34], [10.243, 6.831, 6.059], [0.654, 5.442, 2.345], [9.017, 9.452, 3.237], [7.901, 5.405, 9.335], [9.352, 1.428, 5.603], [5.562, 4.472, 9.501], [6.639, 3.701, 1.479], [8.689, 9.114, 9.972], [6.912, 0.152, 4.756], [4.378, 7.361, 8.233], [2.409, 4.85, 4.32], [4.972, 1.337, 8.164], [2.088, 5.777, 7.641], [8.983, 5.809, 4.083], [5.252, 5.797, 2.268], [3.413, 10.07, 7.973], [0.175, 4.524, 9.103], [10.353, 10.014, 8.177], [3.434, 3.74, 6.65], [0.859, 2.755, 0.919], [1.709, 8.136, 8.984], [7.236, 0.056, 1.138], [5.167, 4.053, 4.264], [6.9, 7.877, 8.195], [8.008, 6.057, 1.728], [0.544, 7.592, 3.81], [2.419, 7.984, 6.184], [8.32, 1.898, 2.445]], "Zr": [[0.712, 1.711, 5.085], [0.373, 5.346, 4.661], [8.871, 4.106, 2.612], [5.463, 9.471, 8.001], [6.146, 5.952, 8.02], [8.561, 6.985, 10.542], [8.97, 7.93, 4.478], [9.487, 5.583, 7.703], [0.33, 9.03, 10.153], [3.535, 0.71, 9.791], [3.064, 10.195, 5.914], [0.609, 8.373, 7.024]]}}, "structure_relaxed_by_dft": {"cubic_cell_side_angstrom": 10.574, "positions_angstrom": {"Al": [[0.962, 7.223, 2.075], [3.659, 2.102, 7.206], [8.704, 3.144, 5.79], [8.453, 8.821, 8.077], [6.048, 9.317, 0.757], [0.76, 0.917, 8.393], [7.207, 3.977, 10.356], [6.655, 1.8, 8.189], [8.079, 0.289, 6.162], [3.369, 9.047, 2.034], [3.715, 0.961, 3.061], [8.716, 0.194, 2.207], [3.719, 5.887, 1.393], [2.791, 6.771, 8.852], [1.401, 9.214, 3.804], [3.866, 4.702, 5.299], [6.744, 1.85, 1.491], [6.463, 7.075, 2.172], [5.122, 3.817, 2.445], [4.035, 7.427, 6.424], [3.86, 4.043, 10.116], [10.339, 3.287, 10.247]], "Hf": [[1.593, 3.851, 7.717], [5.642, 9.222, 4.169], [1.72, 3.648, 2.52], [1.367, 0.707, 1.394], [8.52, 0.617, 9.838], [6.753, 5.541, 4.88], [5.978, 2.061, 4.83]], "N": [[6.914, 7.502, 4.046], [2.964, 2.794, 9.114], [1.985, 1.701, 3.277], [5.361, 1.831, 2.771], [1.541, 0.257, 9.922], [7.121, 2.117, 9.992], [9.739, 7.447, 8.523], [0.942, 10.102, 5.338], [3.448, 0.334, 1.262], [7.633, 5.488, 6.674], [7.159, 2.429, 6.582], [4.218, 1.36, 5.51], [7.501, 0.014, 7.994], [4.946, 8.957, 6.047], [3.554, 4.008, 1.454], [3.386, 9.705, 3.816], [1.693, 1.7, 6.976], [10.471, 3.424, 3.768], [10.375, 4.032, 6.378], [1.307, 9.255, 1.921], [5.004, 5.966, 6.013], [5.218, 8.647, 2.191]], "O": [[5.136, 9.805, 9.958], [9.989, 1.903, 9.137], [8.748, 9.086, 6.226], [9.879, 0.263, 0.858], [6.781, 7.74, 0.466], [2.771, 7.245, 1.882], [3.321, 5.804, 10.203], [10.406, 7.353, 0.721], [8.96, 3.886, 0.518], [7.666, 3.667, 4.34], [10.237, 6.828, 6.056], [0.635, 5.435, 2.366], [9.009, 9.444, 3.241], [7.887, 5.389, 9.316], [9.331, 1.416, 5.582], [5.555, 4.474, 9.505], [6.636, 3.697, 1.492], [8.691, 9.104, 9.965], [6.906, 0.156, 4.779], [4.35, 7.349, 8.208], [2.409, 4.83, 4.314], [4.996, 1.307, 8.176], [2.022, 5.807, 7.606], [8.974, 5.805, 4.081], [5.252, 5.783, 2.269], [3.385, 10.095, 7.95], [0.188, 4.516, 9.099], [10.37, 9.996, 8.173], [3.442, 3.757, 6.668], [0.866, 2.751, 0.913], [1.717, 8.127, 8.988], [7.235, 0.043, 1.121], [5.16, 4.039, 4.266], [6.881, 7.902, 8.19], [7.997, 6.042, 1.732], [0.546, 7.572, 3.808], [2.413, 8.004, 6.136], [8.322, 1.889, 2.419]], "Zr": [[0.704, 1.704, 5.082], [0.378, 5.37, 4.637], [8.864, 4.104, 2.609], [5.462, 9.512, 7.975], [6.127, 5.975, 8.012], [8.559, 6.958, 10.535], [8.961, 7.92, 4.483], [9.472, 5.576, 7.68], [0.326, 9.015, 10.156], [3.53, 0.699, 9.795], [3.062, 10.22, 5.895], [0.622, 8.342, 7.053]]}}, "run_times": ["melt and quench on the learned potential PET-MAD-S 1.6 (with VASP's single points, to correct its pressure), 6 runs (98 to 103 atoms): 5,590 to 6,085 s each on 4 vCPUs (AMD EPYC).", "r²SCAN+rVV10 relaxation in VASP, 6 runs (98 to 103 atoms): 225 to 443 s each on 16 vCPUs (AMD EPYC, Intel Xeon).", "r²SCAN response to a field in VASP, 4 runs (98 to 103 atoms): 1,188 to 1,654 s each on 16 vCPUs (AMD EPYC).", "r²SCAN+rVV10 force constants in VASP, 4 runs (98 to 103 atoms): 454 to 586 s each on 16 vCPUs (AMD EPYC, Intel Xeon).", "r²SCAN+rVV10 elastic constants in VASP, 6 runs (98 to 103 atoms): 639 to 1,092 s each on 16 vCPUs (AMD EPYC, Intel Xeon).", "HSE06 levels in VASP, 4 runs (98 to 103 atoms): 170 to 267 s each on 16 vCPUs (AMD EPYC, Intel Xeon).", "r²SCAN optical spectrum in VASP, 4 runs (98 to 103 atoms): 413 to 584 s each on 16 vCPUs (AMD EPYC, Intel Xeon)."]}